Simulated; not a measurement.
{"formula": "SrCoIn4", "space_group": "Cmcm", "property": "orbital make-up of the electronic states", "method": {"name": "r²SCAN, with Löwdin's projections of the states", "program": "our DFT code", "known_error": "In our tests on 61 crystals, our DFT code and VASP agreed within 0.05 eV on a centre and 1 point on a share nine times in ten, but another choice of orbitals often changes a share by 10 to 60% of itself, and typically moves a centre by 0.1 eV, or by 0.3 for an early metal's d and 0.7 for a metal's p."}, "notes": ["Our DFT code projects the states on free atoms' orbitals, made orthogonal by Löwdin's method, and our own script averages over energy, so counts and shares are approximate.", "A shell's centre is the mean energy of the middle 80% of its filled states, over all its element's atoms, and its marks are the means around their 10% and 90% points. Its count includes its share of the bonds, so a formally empty shell has one too.", "Energies are from the Fermi level, and states are counted down to −12 eV, or −17 for In 5s and In 5p. A shell may have gaps between its marks, so its centre is a mean and needn't be a level. Weight in a distant band can pull a mark far out, and the centre too.", "Densities of states are of both spins, and are converged to about 5%, except beside narrow peaks and in dips. Those at the Fermi level are averaged over about 0.1 eV, so beside a steep edge they take in its tail.", "The rest of the states lies in shells that aren't named, such as most elements' outer s, or in no orbital, as between the atoms. Most metals' empty p shells aren't projected on, so their neighbours' counts and shares take in part of that weight.", "The empty d shell of Sr is projected on for the shares, and not for the counts.", "The d shell of Sr is wide enough to take in part of the neighbours' states, so its weight at the Fermi level can be too high.", "These states are calculated without spin–orbit coupling, which would split In 5p.", "The remaining notes are on the crystal's structure and ground state.", "r²SCAN puts the magnetic metals Cr, Fe and Co too low in energy beside many of their compounds, so one that has been made can seem unstable, most of all where that element is among its competing phases.", "A non-collinear magnetic order, of which none was calculated, may be lower.", "r²SCAN can give a metal moments that are too large, or that the real one lacks, and can choose the wrong order."], "caution": "The crystal's structure or ground state is in some doubt; see the notes after the results.", "structure": {"cell": {"a": 4.492, "b": 17.289, "c": 7.426}, "sites": [["Sr", "4c", 0, 0.3773, 0.25], ["Co", "4c", 0, 0.7249, 0.25], ["In", "4a", 0, 0, 0], ["In", "4c", 0, 0.5745, 0.25], ["In", "8f", 0, 0.1896, 0.0521]], "relaxed_in": "r²SCAN", "starting_structure": "a calculated one from the Alexandria database"}, "values": {"filled_shells": {"Co 3d": {"electrons_per_atom": 7.9, "centre_eV": -1.83, "lower_mark_eV": -3.2, "upper_mark_eV": -0.6}, "In 5s": {"electrons_per_atom": 1.2, "centre_eV": -5.27, "lower_mark_eV": -8.3, "upper_mark_eV": -1.7}, "In 5p": {"electrons_per_atom": 2.2, "centre_eV": -2.76, "lower_mark_eV": -6.9, "upper_mark_eV": -0.5}}, "states_at_the_fermi_level_per_eV_per_atom": 0.45, "mean_states_per_eV_per_atom_in_ranges_from_the_fermi_level": {"−1.5 to 0 eV": 0.76, "−0.3 to 0 eV": 0.54, "0 to 0.3 eV": 0.46, "0 to 1.5 eV": 0.42}, "shares_at_the_fermi_level_percent": {"In 5p": 42, "Co 3d": 32, "Sr 4d": 13, "In 5s": 8, "the rest": 4}, "states_at_the_fermi_level_per_eV_per_atom_of_its_element": {"Sr 4d": 0.35, "Co 3d": 0.86, "In 5s": 0.056, "In 5p": 0.29}}, "ground_state": {"method": "r²SCAN", "program": "our DFT code", "energy_above_hull_meV_per_atom": 91, "magnetic_order": "antiferromagnetic"}, "notes_on_the_results": {"notes": ["Within 1.5 eV of the Fermi level the density of states, per eV and atom and averaged over about 0.1 eV, is highest (0.99) at −1.05 eV. Within 1.5 eV of the Fermi level it is lowest (0.36) at +0.50 eV.", "The remaining notes are on the crystal's structure and ground state.", "Another structure of this formula, one built by analogy with a form of SrIrIn₄, in space group Pmma, lies 10 meV per atom below the crystal.", "In its magnetic order, a distortion strains the crystal by up to 0.2% and shifts atoms by up to 0.02 Å, which is averaged out in the structure that is given."]}, "run_times": {"this_property": ["Our DFT code, r²SCAN single point with density of states, 2 runs (24 atoms, 80 k-points, 576-point k-mesh for the density of states, spin-polarised): 3.2 to 3.8 min each on 16 vCPUs (AMD EPYC).", "Of these, the runs added for the analysis of the shells (methods run: r²SCAN) used 61 vCPU-minutes.", "Of these, the runs added for the analysis of the Fermi level (methods run: r²SCAN) used 52 vCPU-minutes.", "A calculation may also rest on runs that weren't added for it."]}}